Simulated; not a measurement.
{"formula": "Ca2Co5B4", "space_group": "Fmmm", "property": "magnetic ground state among collinear orders", "method": {"name": "r²SCAN", "program": "dft", "known_error": "On metals of V to Ni other than oxides and halides in our tests, it told rightly whether a magnet has a net moment or is an antiferromagnet in 82 of 96, made strong magnets' net moments 14% too large on average, and gave moments to 13 of 22 that have no magnetic order. Its competing phases and elements may have used any of our builds. Put on one zero, their energies agreed within 0.13 meV per atom in nine of ten, but about one magnetic run in fifty ended in another state."}, "notes": ["The moments are spins alone, and a site's is that within a sphere whose radius is about 0.4 of its atom's shortest bond.", "A label such as Co1 counts that element's sites, in the structure's order.", "r²SCAN puts the magnetic metals Cr, Fe and Co too low in energy beside many of their compounds, so one that has been made can seem unstable, most of all where that element is among its competing phases.", "This is the lowest state found from eight collinear starts."], "caution": "Some of these results are doubtful; see the notes after them.", "structure": {"cell": {"a": 5.068, "b": 9.309, "c": 10.447}, "sites": [["Ca", "8i", 0, 0, 0.3551], ["Co", "4a", 0, 0, 0], ["Co", "8e", 0.25, 0.25, 0], ["Co", "8f", 0.25, 0.25, 0.25], ["B", "16m", 0, 0.162, 0.1287]], "relaxed_in": "r²SCAN", "starting_structure": "a calculated one from the Open Quantum Materials Database"}, "values": {"magnetic_order": "ferromagnetic", "kind_of_order_is_decided_in_this_method": false, "net_moment_μB_per_formula_unit": 0.16, "magnetisation_T": 0.015, "site_moments_μB": {"Co1": -0.04, "Co2": 0.07}, "spin_polarisation_at_fermi_level_percent": -12}, "ground_state": {"method": "r²SCAN", "program": "dft", "energy_above_hull_meV_per_atom": 33}, "notes_on_the_results": {"notes": ["Its moments are too faint for the states to be ranked, so the kind of order isn't decided.", "The polarisation is averaged over about 0.1 eV, and is negative since it favours the minority spin.", "DFT often gives a metal weak moments that the real one lacks, so this one's may not be real."]}}